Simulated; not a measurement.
{"formula": "Fe3Zn5", "space_group": "Cmmm", "property": "Bader charges", "method": {"name": "r²SCAN, with Bader's analysis of the density", "program": "our DFT code", "known_error": "In our tests on over 100 crystals, our DFT code's and VASP's mean charges of an element differed by 0.01 e in the median, and by about 0.3 e at most, in perchlorates, where our DFT code's match a calculation with all the electrons."}, "notes": ["A Bader charge is not an oxidation state: in a salt it's usually smaller, and in an alloy it also counts how the atoms share the space.", "Our own script averages the atoms' charges, and gives any maximum of the density on a bond between two like atoms of a non-metal or metalloid to those atoms.", "Electrons between the atoms, as in an electride, count as an atom's unless the density has a maximum there.", "The remaining notes are on the crystal's structure and ground state.", "r²SCAN puts the magnetic metals Cr, Fe and Co too low in energy beside many of their compounds, so one that has been made can seem unstable, most of all where that element is among its competing phases.", "r²SCAN can give a metal moments that are too large, or that the real one lacks, and can choose the wrong order."], "values": {"mean_charges_e": {"Fe": 0.09, "Zn": -0.05}, "mean_basin_volumes_Å3": {"Fe": 12.6, "Zn": 13.0}}, "structure": {"cell": {"a": 7.299, "b": 7.7, "c": 3.646}, "sites": [["Fe", "2a", 0, 0, 0], ["Fe", "4h", 0.2423, 0, 0.5], ["Zn", "2b", 0.5, 0, 0], ["Zn", "4e", 0.25, 0.25, 0], ["Zn", "4j", 0, 0.2472, 0.5]], "relaxed_in": "r²SCAN", "starting_structure": "a calculated one from the Alexandria database"}, "ground_state": {"method": "r²SCAN", "program": "our DFT code", "energy_above_hull_meV_per_atom": 18, "magnetic_order": "ferromagnetic"}, "run_times": {"this_property": ["Our DFT code, r²SCAN single point with Bader charges (8 atoms, 900 k-points, spin-polarised): 27 s on 16 vCPUs (AMD EPYC)."]}}